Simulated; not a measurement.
{"formula": "BaCu2Si2O7", "space_group": "Pnma", "property": "core-level binding energy in X-ray photoemission", "of": {"line": "Si 2p3/2"}, "method": {"name": "HSE06 without the valence electrons' spin–orbit coupling, with a core electron taken out of one atom in a supercell of 96 atoms, and the valence electrons relaxed (ΔSCF)", "program": "dft", "known_error": "In our tests without moments, this calculation in HSE06 missed 25 measured lines of B to Ti by 0.45 eV on average, mostly on the low side."}, "notes": ["The spins were started in the crystal's antiferromagnetic order.", "Counted from the valence band's top, an energy tells as much of that top as of the atom's charge, and a spectrum that is counted from the Fermi level would lie higher.", "The energies are the calculation's own, with no measured line to set their scale. In the supercell, the DFT code's search for a lower state of the electrons was off. Satellites, vibrations and surfaces are left out.", "The remaining notes are on the crystal's structure and ground state.", "r²SCAN can choose the wrong magnetic order, or give one to a crystal that really has none."], "caution": "The crystal's structure or ground state is in some doubt; see the notes after the results.", "values": {"binding_energy_from_the_valence_band_top_eV": 98.79, "counted_from": "the valence band's top"}, "structure": {"cell": {"a": 6.854, "b": 13.147, "c": 6.939}, "sites": [["Ba", "4c", 0.0108, 0.25, 0.0393], ["Cu", "8d", 0.2241, 0.5037, 0.7882], ["Si", "8d", 0.0002, 0.634, 0.4774], ["O", "4c", 0.4044, 0.25, 0.9894], ["O", "8d", 0.0729, 0.1162, 0.7412], ["O", "8d", 0.1695, 0.1332, 0.3596], ["O", "8d", 0.1818, 0.5575, 0.5294]], "relaxed_in": "r²SCAN", "starting_structure": "a measured one from the Crystallography Open Database"}, "ground_state": {"method": "r²SCAN", "program": "dft", "energy_above_hull_meV_per_atom": 6, "magnetic_order": "antiferromagnetic"}, "notes_on_the_results": {"notes": ["The same calculation in plain r²SCAN gives 101.70 eV. Part of that difference is the core's own, and alike in all of the element's crystals.", "The hole leaves the supercell charged. The DFT code adds 0.49 eV for its periodic images, with the electrons' permittivity of 3.4 to 4.1 that it gives in PBEsol+U.", "The remaining notes are on the crystal's structure and ground state.", "Without a U, the gap in r²SCAN of a compound with moments on an open d shell can be several times too narrow."]}, "run_times": {"this_property": ["HSE06 single point (48 atoms, 16 k-points, spin-polarised): 2.6 min on 16 vCPUs (AMD EPYC).", "PBEsol+U DFPT permittivity and Born charges with their ground state (48 atoms, 36 k-points, 144-point k-mesh for the field's response in a reduced basis, spin-polarised): 14 min on 32 vCPUs (AMD EPYC).", "pydefect, image-charge correction: 2 s on 4 vCPUs (AMD EPYC).", "HSE06 ΔSCF core-level binding energy from a ground state and a core-hole run (96 atoms, 8 k-points, spin-polarised): 2.0 h on 32 vCPUs (Intel Xeon).", "r²SCAN single point (48 atoms, 16 k-points, spin-polarised): 28 s on 16 vCPUs (AMD EPYC).", "r²SCAN ΔSCF core-level binding energy from a ground state and a core-hole run (96 atoms, 8 k-points, spin-polarised): 7.8 min on 16 vCPUs (AMD EPYC).", "Together these used 74 vCPU-hours."]}}